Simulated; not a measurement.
{"property": "XPS core-level shifts at a defect", "host": "β-Si₃N₄", "formula": "Si3N4", "space_group": "P6_3/m", "defect": "Bi on a site of Si", "symbol": "Bi_Si(+1)", "charge": 1, "series": ["Core-level shifts of Bi in β-Si₃N₄", "Core-level shifts of the host's atoms around a guest on a site of Si in β-Si₃N₄"], "method": "Every value is calculated by DFT, and not measured, in the plane-wave PAW program VASP 6.6.1. The cell has 168 sites, on a lattice from r²SCAN in our DFT code, with one mean-value k-point, a cutoff of 410 eV and the PAW files Bi_d, N and Si_GW. The start is the lowest state of this charge in an earlier search of many sites, shapes and spins, in r²SCAN and HSE06. Its relaxation is in the meta-GGA r²SCAN, as a closed shell. That state's bonds, charges and core levels are used to choose at most three atoms, within 5.5 Å of the defect. On that structure, r²SCAN, the screened hybrid HSE06 and the GGA PBEsol give each one's binding energy as the difference of two total energies (ΔSCF), without and with a whole core hole. Its electron leaves the cell, the valence electrons relax, and the atoms and the other core electrons are held. The hole has no spin, and there is no spin–orbit coupling. Such an energy holds a constant of the PAW file, so only its shift is given, from a reference in the same supercell. Our own code aligns each cell with the perfect one by its far atoms' core levels, and takes out the potential of a charged defect's images, as Kumagai and Oba's point charges (Phys. Rev. B 89, 195205) in the crystal's calculated static permittivity. Bader charges are from critic2, with the smooth valence density summed in the whole density's basins, so they can differ from all-electron ones. The warm-ups start from neutral atoms' density, which in a charged cell draws a harmless warning from VASP's mixer (BRMIX).", "definitions": "A positive shift is to a higher binding energy. It's that between two peaks of one sample, with one Fermi level, in the limit of few defects. A defect that moves the Fermi level also moves all the peaks together, which isn't counted. A charged defect's own potential is counted, with no screening by free carriers or by a nearby defect of the other sign. The initial-state part is from the Kohn–Sham core level in the ground state, and the screening part is the rest, which is negative where the electrons screen the hole better than at the reference. The final state is the one that an SCF with a closed shell reached, and there are no satellites, widths or intensities. Few atoms lie beside a dilute defect, so a shift doesn't show that its peak could be seen. A small v is a vacancy.", "lab_check": "This method missed its lab check, whose mark was a mean miss of 25%. On 36 shifts of a host's atom with one or two known bonds changed, r²SCAN's mean miss was 0.63 eV, or 56% of the measured shifts' mean size (59% in HSE06 and 52% in PBEsol). Of the 34 that were measured at 0.3 eV or more, it gave 33 the right sign and 1 almost no shift, but it gave the smaller shift of Si–H in silicon the wrong sign. All are lines of O, C, Si, Ge or As, so no metal's line was checked, and none was measured at a lone defect in a bulk crystal. They are of the same bond at a surface, at an interface or in a film, where its strain, screening and charge differ. Our shift was too large in 13 of the 14 where our defect was charged (mostly O–H), and too small in 15 of the 22 where it was neutral. On 6 shifts between two forms of a guest, mostly in heavily doped or implanted samples, r²SCAN's mean miss was 2.55 eV (89%), with every sign right. Most of that miss is from two shifts in SiO₂ between forms of opposite charge, which it made about 2.5 times too large.", "known_error": "In our tests in r²SCAN, a cell about twice as large moved 35 shifts at 16 charged defects by a mean 0.02 eV (1.5% of their mean size) and at most 0.08, and 12 shifts at 6 neutral ones by a mean 0.04 eV (6%) and at most 0.15, at a deep defect in silicon. A cutoff of 600 eV with harder PAW files for the light elements moved 20 shifts by a mean 0.01 eV (0.7%). Like atoms' core levels in the perfect cells differ by up to 0.04 eV, and mostly by under 0.01, so a shift of under 0.1 eV means little. Searching 47 defects again, with three times the random moves, found a state that was over 0.1 eV lower at 5 of their 154 stable charges (3%), all in oxides.", "notes": ["Bi's PAW file holds its 5s and 5p shells frozen. It wasn't tested, but in our tests on gas molecules such files made W's and Pt's 4f shifts 31 and 4% larger than all-electron ΔSCF's in PySCF.", "In our tests on a few gas molecules, the frozen core of this PAW file for Si made Si 2p shifts about 10% larger than all-electron ΔSCF's in PySCF with bonds to F or Cl, and about 20% with bonds to O."], "lines": [{"line": "Bi 4f", "atom": "Bi1", "which": "the defect's own Bi", "neighbours_in_r²SCAN": "4 N at 2.02 to 2.04 Å", "Bader_charge_in_r²SCAN_e": 2.11, "against": "the line of Bi_Si(-1) in the same crystal", "note": "With the hole the lowest empty level lies only 0.11 eV in PBEsol above the highest filled one, at this k-point. So some charge may have fallen towards that hole, or another final state may lie close by, and this shift is less sure.", "shift_eV": {"r²SCAN": 2.03, "HSE06": 2.17, "PBEsol": 1.94}, "agreement_between_methods": "The three methods agree on the sign. They span 0.23 eV, or 11% of their mean size.", "parts_in_r²SCAN_eV": {"initial_state": 2.21, "screening": -0.18}, "alignment_and_images_included_in_r²SCAN_eV": 0.87, "reference_sites_in_r²SCAN": [{"neighbours": "4 N at 2.15 to 2.54 Å", "Bader_charge_e": 1.57}]}, {"line": "N 1s", "atom": "N4", "which": "the N whose bonds the defect changes most, or one of several such, which is on or near a site of its own, 2.0 Å from the nearest part of the defect", "neighbours_in_r²SCAN": "2 Si at 1.72 Å and 1 Bi at 2.02 Å", "Bader_charge_in_r²SCAN_e": -1.9, "against": "the line of N on the same kind of site in the perfect crystal", "note": "With the hole the far atoms feel only part of the charge that they do of a hole in the perfect crystal (68% in r²SCAN, 74% in HSE06 and 67% in PBEsol). So some charge may have fallen towards that hole, or another final state may lie close by, and this shift is less sure.", "shift_eV": {"r²SCAN": 0.59, "HSE06": 0.7, "PBEsol": 0.54}, "shift_from_the_mean_line_of_all_its_sites_eV": {"r²SCAN": 0.69, "HSE06": 0.81, "PBEsol": 0.64}, "agreement_between_methods": "The three methods agree on the sign. They span 0.16 eV, or 26% of their mean size.", "parts_in_r²SCAN_eV": {"initial_state": 1.21, "screening": -0.62}, "alignment_and_images_included_in_r²SCAN_eV": 0.55, "reference_sites_in_r²SCAN": [{"is_this_atom's": true, "share": 0.75, "neighbours": "3 Si at 1.73 to 1.74 Å", "Bader_charge_e": -2.31, "shift_from_the_mean_eV": 0.1}, {"share": 0.25, "neighbours": "3 Si at 1.73 Å", "Bader_charge_e": -2.31, "shift_from_the_mean_eV": -0.3}]}, {"line": "Si 2p", "atom": "Si18", "which": "of the Si at and around the defect, the one with the largest initial-state shift, which is on or near a site of its own, 3.8 Å from the nearest part of the defect", "neighbours_in_r²SCAN": "4 N at 1.73 to 1.77 Å", "Bader_charge_in_r²SCAN_e": 3.08, "against": "the line of Si in the perfect crystal", "shift_eV": {"r²SCAN": 0.58, "HSE06": 0.6, "PBEsol": 0.56}, "agreement_between_methods": "The three methods agree on the sign. They span 0.04 eV, or 7% of their mean size.", "parts_in_r²SCAN_eV": {"initial_state": 0.6, "screening": -0.02}, "alignment_and_images_included_in_r²SCAN_eV": 0.52, "reference_sites_in_r²SCAN": [{"neighbours": "4 N at 1.73 to 1.74 Å", "Bader_charge_e": 3.08}]}], "structure_in_r²SCAN": {"shape": "One Bi lies on a 4-fold site of Si, with 4 N at 2.02 to 2.04 Å.", "largest_force_eV_per_Å": 0.02, "triplet_above_the_closed_shell_at_this_structure_and_k_point_eV": 2.35, "nearest_and_most_shifted_atoms": {"columns": "atom, x, y and z (Å from the defect's middle), Bader charge (e), and initial-state shift (eV; Bi 4f, N 1s and Si 2p) from its own site in the perfect crystal, or for one of the defect's own atoms from its reference", "rows": ["Bi1 0.000 0.000 0.000 +2.11 +2.21", "N2 1.904 0.676 0.002 -1.90 +1.22", "N3 -0.987 0.373 1.723 -1.90 +1.20", "N4 -0.987 0.373 -1.723 -1.90 +1.21", "N5 0.235 -2.023 0.000 -1.98 +0.94", "N6 0.212 2.881 0.002 -2.30 +1.06", "Si7 0.005 -0.136 -3.029 +3.09 +0.50", "Si8 0.003 -0.137 3.031 +3.09 +0.50", "Si9 1.900 2.394 0.004 +3.09 +0.60", "Si10 -2.534 1.105 1.511 +3.09 +0.56", "Si11 -2.534 1.106 -1.514 +3.09 +0.56", "Si12 3.140 -0.514 -0.004 +3.09 +0.43", "Si13 0.239 -2.865 1.499 +3.09 +0.44", "Si14 0.239 -2.865 -1.501 +3.09 +0.44", "N15 -3.204 0.546 -0.002 -2.31 +0.75", "N16 1.586 0.556 -2.877 -2.30 +0.72", "N17 1.585 0.557 2.880 -2.30 +0.72", "Si18 -0.619 3.421 1.465 +3.08 +0.60"]}, "references": {"Bi_Si(-1)": "One Bi lies between the sites, with 4 N at 2.15 to 2.54 Å. A 4-fold site of Si is empty, 1.84 Å from the Bi."}, "primitive_cell_Å": ["0.0000 0.0000 -2.9061", "3.8027 -6.5865 0.0000", "-7.6055 0.0000 0.0000"], "supercell_matrix": [[0, 2, 1], [0, 1, -1], [-4, -1, 0]], "nearest_image_Å": 13.2}, "run_times": ["r²SCAN relaxation in VASP, with core levels and a triplet's single point, 2 runs (168 atoms): 835 to 843 s each on 16 vCPUs (AMD EPYC).", "r²SCAN relaxation of the perfect cell in VASP, with core levels and Bader charges (168 atoms): 447 s on 16 vCPUs (AMD EPYC).", "r²SCAN single point in VASP, and its Bader charges in critic2, 3 runs (168 atoms): 180 to 265 s each on 16 vCPUs (AMD EPYC).", "r²SCAN single points without a core hole and with each, in VASP, from a semilocal warm-up, 4 runs (168 atoms): 382 to 834 s each on 16 vCPUs (AMD EPYC, Intel Xeon).", "HSE06 single point without a core hole, in VASP, from a semilocal warm-up, 3 runs (168 atoms): 684 to 1,034 s each on 16 vCPUs (AMD EPYC, Intel Xeon).", "HSE06 single point with a core hole, in VASP, from a semilocal warm-up, 7 runs (168 atoms): 758 to 1,090 s each on 16 vCPUs (AMD EPYC, Intel Xeon).", "PBEsol single points without a core hole and with each, in VASP, from a semilocal warm-up, 4 runs (168 atoms): 148 to 398 s each on 16 vCPUs (AMD EPYC, Intel Xeon).", "PBEsol single point without a core hole, in VASP, from a semilocal warm-up (168 atoms): 168 s on 16 vCPUs (AMD EPYC)."]}